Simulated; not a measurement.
{"subject": "Zn₂SnO₄ with Ga on 12.5% of the Zn sites (3.1×10²¹ cm⁻³)", "series": ["Dopants on 12.5% of the Zn sites of Zn₂SnO₄ (3.1×10²¹ cm⁻³)", "Ga on Zn in Zn₂SnO₄"], "host": {"name": "Zn₂SnO₄", "space_group": "P4_122", "conventional_vectors_ang": {"a": [6.133, 0.0, 0.0], "b": [0.0, 6.133, 0.0], "c": [0.0, 0.0, 8.615]}, "about": "Its lattice was relaxed beforehand in our DFT code, with r²SCAN. It's an inverse spinel with its octahedral Zn and Sn ordered.", "conduction_edge_at": "Γ", "valence_edge_at": "0.56 of the way from Γ to Z"}, "cell": {"about": "One neutral dopant in a periodic cell with the undoped lattice, so the dopants form an ordered array, all of them substitutional, with no pairs, clusters or compensating defects. It doesn't show whether so much can be dissolved, or how much of it would be active in a real sample. In particular, one neutral dopant can't form a negative DX centre by taking another's electron.", "formula": "Zn7Sn4O16Ga", "nearest_dopants_apart_ang": 6.1, "vectors_ang": [[6.133, 0.0, 0.0], [0.0, 6.133, 0.0], [0.0, 0.0, 8.615]]}, "structure": {"method": "r²SCAN in VASP 6.6.1 (our patched build), on a k-mesh of 4×4×4, shifted off Γ, with our own optimiser. PBEsol first relaxed 12 starts with no symmetry in a cell of 56 atoms: the dopant on each of the 2 distinct sites, and on the best one or two, with its neighbours moved out or in, with a bond broken in either of two ways, and shaken. r²SCAN then relaxed the lowest few there, each with the symmetry that it nearly had, and the best once more with no symmetry and a bond stretched. The lowest, and up to three others that might be lower at this concentration, were then relaxed in this cell. A form with less symmetry is taken only if it's lower by about 0.03 eV. In r²SCAN, a dopant whose valence differs from the replaced atom's began with a moment, and unless one is given lost it, or was lower without it. A hybrid's own relaxation, which wasn't run, might trap a carrier that this leaves free.", "site": "Zn 4a, beside 6 O", "point_group": "2", "keeps_the_site's_symmetry": true, "dopant's_move_ang": 0.04, "bonds_ang": ["O 1.979", "O 1.979", "O 1.995", "O 1.995", "O 2.101", "O 2.101"], "the_replaced_atom's_bonds_ang": ["O 2.049", "O 2.049", "O 2.109", "O 2.109", "O 2.211", "O 2.211"], "atoms_near_the_dopant_ang": ["Ga 0.000 0.000 0.000", "O -1.480 -1.314 0.034", "O 1.480 -1.314 -0.034", "O 0.036 0.141 -1.989", "O -0.036 0.141 1.989", "O -1.503 1.465 0.065", "O 1.503 1.465 -0.065", "Zn -1.395 -1.420 2.179", "Zn 1.395 -1.420 -2.179", "Sn -3.066 0.002 0.000"], "other_forms": [{"energy_over_it_eV": 0.23, "site": "Zn 4c, beside 4 O", "point_group": "2", "keeps_the_site's_symmetry": true, "dopant's_move_ang": 0.01, "bonds_ang": ["O 1.893", "O 1.893", "O 1.924", "O 1.924"]}], "notes": ["Another site or form lies close, and the other methods might prefer it."]}, "lattice_strain": {"method": "r²SCAN in VASP 6.6.1 (our patched build): the doped cell's stress, less the undoped cell's and corrected for the plane waves' cutoff and the forces left on its atoms, over the host's stiffness. This is the strain that would free the cell, to first order, averaged over the dopant's orientations. It includes the free carriers' own effect. The bands below are at the undoped lattice, and the gap's further change is the undoped host's under this strain, in r²SCAN.", "known_error": "Against measured lattices, for 17 dopants in Si, Ge, diamond, GaAs, GaSb and two oxides, the median error in the strain over the dopants' density was 0.25 Å³, or 9%, with every sign right, which passed our check. In those oxides, Nb's in SrTiO₃ was 1% too large, and Sn's in In₂O₃ 37% too small. It has no layered host.", "mean_linear_strain_percent": 0.349, "by_axis_percent": {"across c": 0.278, "along c": 0.492}, "linear_strain_over_the_dopants'_density_ang3": 1.13, "gap's_further_change_eV": -0.048}, "bands": {"method": "Each method is a self-consistent run in VASP 6.6.1 (our patched build) on the structure above, with a Gaussian smearing of 0.08 eV and no spin–orbit coupling. Our own script unfolds its orbitals by projecting them on the host's Bloch states. A doped cell's band edge is where most of the weight of the host's edge state has gone, so the dopant's own states may lie in the gap beyond it. Where the dopant splits degenerate states, an edge or valley is the mean of those that fold onto one k-point of the cell. Changes are from the same cell with no dopant, and an edge's own shift is against the mean potential at the cores of the host's atoms beyond the dopant's neighbours. A share on an atom is that of the weight within all the atoms' spheres. Carriers count as free where over half of their orbital (or 35%, if that gives a whole number of them) lies on the host's few states nearest the edge, or nearly all on its nearest dozen, and the edge itself holds some. Two filled orbitals that share one such state evenly count as one. The plane waves reach 430 eV, with the PAW files Ga_d_GW, O_GW, Sn_d and Zn_GW. The undoped host's Fermi surface for that many carriers comes from fine k-meshes of its primitive cell, in the same method, at 0 K, and gives the rigid bands' values. The unfolded band's shift and slope at one pair of k-points then give the values with the dopant, and those with the same carriers in a uniform background in its place. Those points lie away from the array's Bragg planes, on HSE06's surface for the nearest of 0.5, 1, 2 or 3 carriers in the cell. An ordered array also slows an orbital just by mixing in the host's states that it folds nearby, as a random alloy wouldn't. So the slope is divided by that which the same mixture of up to 14 of the nearest would have in the rigid bands. The Fermi level and the edges keep the array's repulsion between those states, except among nearly level ones, whose mean is taken. The optical mass is ne²/ε₀ωp², with ωp unscreened, so a measured plasma edge lies lower by about √ε∞. It has no enhancement by phonons. None of these functionals has the carriers' dynamical screening, which narrows a real doped crystal's gap, and only the hybrid has part of their exchange. The absorption edge is the lowest vertical transition that the carriers don't block, whether or not it's allowed, with no excitons or band tails. The band that holds no carriers is taken to shift as its edge does.", "known_error": "The masses missed our check against measured plasma energies: for 10 pairs of host and dopant, HSE06's median error was 32%, and the meta-GGAs' 19 to 34%. In HSE06, Mo in In₂O₃ got no mass, and counts as a miss. P in Ge was within 1%, Sn in In₂O₃ about 10% too light, C in GaAs 45% too heavy, and Nb in SrTiO₃ 65% too light. Two labs' masses for Al in ZnO themselves differ by a factor of 1.8. The rise of the absorption edge, or of the Fermi level over the valence edge, missed our check: for 10 donors in oxides and GaN, HSE06's was always above the measured one, by a median of 0.24 eV, or 82%, and the meta-GGAs' by 0.23 to 0.29 eV. It had the right order in 39 of the 41 pairs of one lab's samples that differ by over 0.05 eV. The gap's narrowing by carriers missed our check: for Si in β-Ga₂O₃ and Zn in GaAs, HSE06 gave only about 12% of that inferred from measurements, and the meta-GGAs about 5%. In our tests on F in ZnO and Al in Si, a cutoff of 620 eV with finer grids moved the meta-GGAs' change of gap, Fermi level and mass by at most 1%. For Al in 54 atoms of Si, a finer k-mesh moved HSE06's by 3%, 1% and under 1%. The array's shape matters. For 147 dopants in two shapes of cell, scaled to one concentration, r²SCAN's change of gap differed by a median of 0.012 eV (28% of it), and for one in ten by over 0.04 eV, or more than its own size. Between two shapes of cell, for 120 donors and acceptors in r²SCAN, the dopant's effect on the Fermi level differed by a median of 0.006 eV (2% of its depth), and for one in ten by over 0.04 eV (9%). Its effect on the mass differed by under 4% of the mass for nine in ten. ", "HSE06, a screened hybrid": {"k_mesh": "3×3×3, through Γ", "spin": "It was run without spin.", "outcome": "Each dopant gives 1 free electron to the host's conduction band, or 3.1×10²¹ cm⁻³.", "undoped_gap_eV": 3.228, "conduction_edge": {"shift_eV": -0.509, "weight_kept_percent": 98, "on_the_dopant_percent": 4.9}, "valence_edge": {"note": "It isn't well defined, since the dopant spreads its weight over levels that lie well apart.", "split_between": [{"shift_eV": -1.001, "weight_percent": 15}, {"shift_eV": -0.095, "weight_percent": 51}, {"shift_eV": 0.052, "weight_percent": 24}]}, "free_electrons": {"with_the_dopant": {"fermi_level_above_the_conduction_edge_eV": 2.045, "optical_mass_in_electron_masses": 0.54, "unscreened_plasma_energy_eV": 2.81}, "undoped_in_a_uniform_background": {"gap_change_eV": -0.291, "fermi_level_above_the_conduction_edge_eV": 2.056, "absorption_edge's_rise_eV": 1.761, "optical_mass_in_electron_masses": 0.533, "unscreened_plasma_energy_eV": 2.83}, "undoped_with_rigid_bands": {"fermi_level_above_the_conduction_edge_eV": 1.938, "absorption_edge's_rise_eV": 1.935, "optical_mass_in_electron_masses": 0.56, "optical_mass_by_axis": {"across c": 0.571, "along c": 0.54}, "unscreened_plasma_energy_eV": 2.76, "states_at_the_fermi_level_per_eV_cm3": 3.4e+21}}, "band_at_the_fermi_surface": {"slope_over_the_undoped_band's": 1.04, "with_only_the_seven_nearest_put_down_to_the_array": 1.04, "with_the_array's_own_slowing": 1.04, "weight_kept_percent": 98, "on_the_dopant_percent": 3.0, "mostly_in_its_shell": "s", "on_the_replaced_atom_when_undoped_percent": 1.8}}, "r²SCAN, a meta-GGA": {"k_mesh": "6×6×6, shifted off Γ", "spin": "It was run without spin.", "outcome": "Each dopant gives 1 free electron to the host's conduction band, or 3.1×10²¹ cm⁻³.", "undoped_gap_eV": 2.006, "conduction_edge": {"shift_eV": -0.263, "weight_kept_percent": 98, "on_the_dopant_percent": 5.2}, "valence_edge": {"note": "It isn't well defined, since the dopant spreads its weight over levels that lie well apart.", "split_between": [{"shift_eV": -1.136, "weight_percent": 16}, {"shift_eV": -0.094, "weight_percent": 49}, {"shift_eV": 0.05, "weight_percent": 26}]}, "free_electrons": {"with_the_dopant": {"fermi_level_above_the_conduction_edge_eV": 1.925, "optical_mass_in_electron_masses": 0.587, "unscreened_plasma_energy_eV": 2.69}, "undoped_in_a_uniform_background": {"gap_change_eV": -0.042, "fermi_level_above_the_conduction_edge_eV": 1.935, "absorption_edge's_rise_eV": 1.885, "optical_mass_in_electron_masses": 0.578, "unscreened_plasma_energy_eV": 2.71}, "undoped_with_rigid_bands": {"fermi_level_above_the_conduction_edge_eV": 1.912, "absorption_edge's_rise_eV": 1.904, "optical_mass_in_electron_masses": 0.584, "optical_mass_by_axis": {"across c": 0.594, "along c": 0.564}, "unscreened_plasma_energy_eV": 2.7, "states_at_the_fermi_level_per_eV_cm3": 3.6e+21}, "rigid_bands'_change_with_spin_orbit_coupling": {"fermi_level's_depth_eV": -0.001, "optical_mass_percent": 0}}, "band_at_the_fermi_surface": {"slope_over_the_undoped_band's": 0.99, "with_only_the_seven_nearest_put_down_to_the_array": 0.99, "with_the_array's_own_slowing": 0.99, "weight_kept_percent": 98, "on_the_dopant_percent": 3.1, "mostly_in_its_shell": "s", "on_the_replaced_atom_when_undoped_percent": 1.9}}, "TASK, a meta-GGA made for band gaps": {"k_mesh": "6×6×6, shifted off Γ", "spin": "It was run without spin.", "outcome": "Each dopant gives 1 free electron to the host's conduction band, or 3.1×10²¹ cm⁻³.", "undoped_gap_eV": 2.893, "conduction_edge": {"shift_eV": -0.341, "weight_kept_percent": 98, "on_the_dopant_percent": 5.1}, "valence_edge": {"note": "It isn't well defined, since the dopant spreads its weight over levels that lie well apart.", "split_between": [{"shift_eV": -1.197, "weight_percent": 8}, {"shift_eV": -0.109, "weight_percent": 49}, {"shift_eV": 0.045, "weight_percent": 26}]}, "free_electrons": {"with_the_dopant": {"fermi_level_above_the_conduction_edge_eV": 1.823, "optical_mass_in_electron_masses": 0.61, "unscreened_plasma_energy_eV": 2.64}, "undoped_in_a_uniform_background": {"gap_change_eV": -0.104, "fermi_level_above_the_conduction_edge_eV": 1.843, "absorption_edge's_rise_eV": 1.728, "optical_mass_in_electron_masses": 0.598, "unscreened_plasma_energy_eV": 2.67}, "undoped_with_rigid_bands": {"fermi_level_above_the_conduction_edge_eV": 1.801, "absorption_edge's_rise_eV": 1.791, "optical_mass_in_electron_masses": 0.612, "optical_mass_by_axis": {"across c": 0.628, "along c": 0.583}, "unscreened_plasma_energy_eV": 2.64, "states_at_the_fermi_level_per_eV_cm3": 3.8e+21}}, "band_at_the_fermi_surface": {"slope_over_the_undoped_band's": 1.0, "with_only_the_seven_nearest_put_down_to_the_array": 1.0, "with_the_array's_own_slowing": 1.0, "weight_kept_percent": 98, "on_the_dopant_percent": 2.9, "mostly_in_its_shell": "s", "on_the_replaced_atom_when_undoped_percent": 1.6}}, "LAK, a meta-GGA made for gaps and bonding": {"k_mesh": "6×6×6, shifted off Γ", "spin": "It was run without spin.", "outcome": "Each dopant gives 1 free electron to the host's conduction band, or 3.1×10²¹ cm⁻³.", "undoped_gap_eV": 2.266, "conduction_edge": {"shift_eV": -0.252, "weight_kept_percent": 98, "on_the_dopant_percent": 5.4}, "valence_edge": {"note": "It isn't well defined, since the dopant spreads its weight over levels that lie well apart.", "split_between": [{"shift_eV": -1.135, "weight_percent": 11}, {"shift_eV": -0.094, "weight_percent": 49}, {"shift_eV": 0.055, "weight_percent": 26}]}, "free_electrons": {"with_the_dopant": {"fermi_level_above_the_conduction_edge_eV": 1.909, "optical_mass_in_electron_masses": 0.572, "unscreened_plasma_energy_eV": 2.73}, "undoped_in_a_uniform_background": {"gap_change_eV": -0.02, "fermi_level_above_the_conduction_edge_eV": 1.916, "absorption_edge's_rise_eV": 1.891, "optical_mass_in_electron_masses": 0.564, "unscreened_plasma_energy_eV": 2.75}, "undoped_with_rigid_bands": {"fermi_level_above_the_conduction_edge_eV": 1.902, "absorption_edge's_rise_eV": 1.896, "optical_mass_in_electron_masses": 0.568, "optical_mass_by_axis": {"across c": 0.577, "along c": 0.55}, "unscreened_plasma_energy_eV": 2.74, "states_at_the_fermi_level_per_eV_cm3": 3.5e+21}}, "band_at_the_fermi_surface": {"slope_over_the_undoped_band's": 0.99, "with_only_the_seven_nearest_put_down_to_the_array": 0.99, "with_the_array's_own_slowing": 0.99, "weight_kept_percent": 98, "on_the_dopant_percent": 3.3, "mostly_in_its_shell": "s", "on_the_replaced_atom_when_undoped_percent": 2.0}}, "agreement": "The methods agree on the number of free carriers. Against the rigid bands', the optical mass changes by no more than 8% in HSE06, r²SCAN, TASK and LAK."}, "run_times": ["PBEsol relaxation of a doped cell in VASP, 12 runs (56 atoms): 289 to 727 s each on 8 vCPUs (AMD EPYC).", "r²SCAN relaxation of a doped cell in VASP, 3 runs (56 atoms): 1,283 to 3,356 s each on 32 vCPUs (AMD EPYC, Intel Xeon).", "r²SCAN relaxation of a doped cell in VASP, 2 runs (28 atoms): 627 to 648 s each on 16 vCPUs (AMD EPYC).", "r²SCAN bands of the doped cell in VASP (28 atoms): 703 s on 16 vCPUs (Intel Xeon).", "r²SCAN stress of the doped cell in VASP (28 atoms): 1,021 s on 16 vCPUs (AMD EPYC).", "r²SCAN stress of the undoped cell in VASP (28 atoms): 260 s on 16 vCPUs (Intel Xeon).", "r²SCAN bands of the undoped cell in VASP (28 atoms): 406 s on 16 vCPUs (AMD EPYC).", "r²SCAN bands of the undoped cell with carriers in a uniform background in VASP (28 atoms): 432 s on 16 vCPUs (AMD EPYC).", "TASK bands of the doped cell in VASP (28 atoms): 1,078 s on 16 vCPUs (AMD EPYC).", "TASK bands of the undoped cell in VASP (28 atoms): 573 s on 16 vCPUs (Intel Xeon).", "TASK bands of the undoped cell with carriers in a uniform background in VASP (28 atoms): 384 s on 16 vCPUs (Intel Xeon).", "LAK bands of the doped cell in VASP (28 atoms): 989 s on 16 vCPUs (AMD EPYC).", "LAK bands of the undoped cell in VASP (28 atoms): 308 s on 16 vCPUs (Intel Xeon).", "LAK bands of the undoped cell with carriers in a uniform background in VASP (28 atoms): 329 s on 16 vCPUs (AMD EPYC).", "HSE06 bands of the doped cell in VASP (28 atoms): 3,550 s on 32 vCPUs (AMD EPYC).", "HSE06 bands of the undoped cell in VASP (28 atoms): 2,607 s on 32 vCPUs (AMD EPYC).", "HSE06 bands of the undoped cell with carriers in a uniform background in VASP (28 atoms): 3,022 s on 32 vCPUs (AMD EPYC)."]}